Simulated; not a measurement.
{"formula": "BiAlO3", "space_group": "R3m", "property": "effective masses", "method": {"name": "r²SCAN without spin–orbit coupling or phonons, as the bare bands' conductivity masses, averaged over each edge's carriers at 300 K", "program": "The DFT code and BoltzTraP2 26.3.1", "known_error": "Without spin–orbit coupling, masses in compounds of Tl, Pb, Bi, Po or At can be far off, and in our tests on two lead chalcogenides were about four times the measured ones or more."}, "notes": ["A carrier's mass is the harmonic mean over directions.", "The distance to the next band is the least at one k-point, among the states within 0.1 eV of the edge.", "Spin–orbit coupling on its heavy atoms can change the masses markedly.", "Coordinates of k are in the reciprocal axes of the conventional cell.", "The remaining notes are on the crystal's structure and ground state.", "A measured crystal that otherwise matches it is reported with a distortion to a lower symmetry, which the calculated one lacks.", "The measured crystal that matches it was made under high pressure, and may be only metastable at normal pressure.", "With spin–orbit coupling a gap in r²SCAN is usually too narrow, so it needn't be nearer the real one than the gap without."], "caution": "The crystal's structure or ground state is in some doubt; see the notes after the results.", "structure": {"cell": {"a": 5.375, "c": 6.728}, "sites": [["Bi", "3a", 0, 0, 0], ["Al", "3a", 0, 0, 0.4416], ["O", "9b", 0.161, 0.839, 0.2483]], "relaxed_in": "r²SCAN", "starting_structure": "a calculated one from the Open Quantum Materials Database"}, "values": {"electron_mass_mₑ": 0.34, "electron_masses_by_direction_mₑ": {"in the ab plane": 0.32, "along c": 0.38}, "electron_density_of_states_mass_mₑ": 0.7, "effective_density_of_conduction_states_at_300_K_per_cm3": 1.5e+19, "conduction_bottom_at": "zone-boundary point k = (0.5, 0, 0.5)", "distance_to_the_next_conduction_band_eV": 2.99, "hole_mass_mₑ": 1.6, "hole_masses_by_direction_mₑ": {"in the ab plane": 1.4, "along c": 2.4}, "hole_density_of_states_mass_mₑ": 1.5, "effective_density_of_valence_states_at_300_K_per_cm3": 4.8e+19, "valence_top_at": "zone-boundary point k = (0, 0, 1.5)", "distance_to_the_next_valence_band_eV": 0.27}, "ground_state": {"method": "r²SCAN", "program": "dft", "energy_above_hull_meV_per_atom": 57, "magnetic_order": "none"}, "notes_on_the_results": {"notes": ["The remaining notes are on the crystal's structure and ground state.", "The crystal's relaxation began in space group Cm with 5 atoms in the primitive cell, and ended within 0.03 Å of the higher symmetry of space group R3m.", "Another structure of this formula, one built by analogy with a form of BiGaO₃, in space group Pcca, lies 10 meV per atom below the crystal.", "Without spin–orbit coupling, a wide gap in r²SCAN of an oxide of Bi is typically within about 10% of the measured edge of absorption."]}, "run_times": {"this_property": ["r²SCAN single point with band energies, 5 runs (5 atoms, 144 k-points): from 9 s (bands at 296 k-points) to 11 s (bands at 257 k-points) on 4 vCPUs (AMD EPYC), summing to 47 s.", "BoltzTraP2, band interpolation and Boltzmann transport (5 atoms, 4 bands, 775 irreducible k-points): 16 s on 4 vCPUs (AMD EPYC).", "Together these used 4.2 vCPU-minutes."]}}